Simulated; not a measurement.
{"material": "amorphous SiO₂/largely crystalline HfO₂ with an oxide layer of 75% Lu and 25% Sn", "family": "dipole layers between amorphous silica and largely crystalline hafnia", "design": {"dopant": "Sn", "codopant": "Lu", "share": 75}, "added_cations_1e14_per_cm2": {"Lu": 5.44, "Sn": 1.81}, "method": "Learned potentials made this structure. NEP89 quenched the two films, and PET-MAD relaxed them, and then, with every mass set to 25 u, melted the middle of the stack at 5000 K, held it at 3200 K for 4.5 ps, cooled it to 1400 K in 9 ps and then to 100 K, and relaxed it. r²SCAN at 500 eV (PAW, Γ point, dipole correction) then relaxed it for up to 12 steps, towards 0.12 eV/Å. Atoms tagged 0 stayed where the potentials put them, and those tagged 2 moved as one body. The undoped stacks' and crystalline oxides' values were calculated beforehand in the DFT code, with the same PAW files. A threshold shift is the vacuum step of a blank, which is the same stack with a layer of HfO₂, less this stack's.", "check_against_measurements": "This method missed its check: for six elements, differences between mean shifts were 0.32 V off, where 0.25 was allowed and predicting no change gives 0.44. That supports a large change's direction, and not its size. The other quantities are unchecked. No measured shift was compared for Lu. No measured shift was compared for Sn.", "limits": "There is no silicon channel, gate metal or fixed charge, and the layer was put at the interface by hand. The potentials have no explicit long-range electrostatics. PET-MAD's energies favour large dipoles more than r²SCAN's do, so it probably exaggerates differences between layers. The slab's free faces can set its gap. The melt's height is fixed by an assumed volume for each oxide, which the added thickness mostly repeats.", "note": "This is one small glass. Its step scatters from glass to glass by 0.6 to 1.2 V, depending on the layer, so only the mean of many is a prediction. A state's shares are as the DFT code divides it among the atoms, and another division would give other shares.", "zero_of_the_shifts": "The blank only adds HfO₂ to HfO₂, which should shift nothing, yet its vacuum step lies 0.26 ± 0.05 V from that of the stack with no layer, for an unknown cause. So the zero of these shifts is unsure by about that much, and those from the blank were mostly more negative than the measured ones.", "threshold_shift_of_all_cells_V": {"mean": -0.332, "standard_error": 0.072, "cells": 120, "mean_from_the_stack_with_no_layer": -0.061}, "left_out_of_the_mean_because": "the gap was under 0.2 eV", "r2SCAN": {"vacuum_step_hafnia_less_silica_eV": -1.641, "slab_gap_eV": 0.022, "highest_filled_state_shares": {"Si": 0.02, "O": 0.91, "Hf": 0.01, "Lu": 0.07, "Sn": 0.0}, "lowest_empty_state_shares": {"Si": 0.01, "O": 0.92, "Hf": 0.02, "Lu": 0.06, "Sn": 0.0}, "threshold_shift_V": -0.052, "largest_force_left_eV_per_angstrom": 0.178, "dopants": {"Lu": {"effective_coordination_number": 5.23, "oxygen_bond_angstrom": 2.175, "share_of_its_oxygens_on_Si": 0.42, "share_of_its_oxygens_on_Hf": 0.65}, "Sn": {"effective_coordination_number": 3.63, "oxygen_bond_angstrom": 2.102, "share_of_its_oxygens_on_Si": 0.62, "share_of_its_oxygens_on_Hf": 0.38}}, "Si_O_Si_bridges": 40, "oxygens_on_one_Si": 16, "O_O_bonds": 0}, "structure_from_the_learned_potentials": {"cell_angstrom": [10.5, 10.5, 29.0], "elements": "Si O O O O O Si O O O O O Si Si O Si O O O Si O O O Si O Si Si Si O O Si Si O Si Si Si O O O Si Si O Si O O Si O O O O O Si O Si O O O O Si O Si O Si O O O O O O O O O O O O O O O Hf Hf O O O O O Hf Hf Hf Hf O O O O O O O Hf O Hf Hf O Hf O Hf Hf O O O O O Hf O O O O O O Hf O O O Hf O O Hf Hf O Hf O O Hf O Hf Hf O Hf O O O O O O Hf Hf Lu O O O Sn O O O O Sn Lu O O O Lu O O Lu Lu O Lu", "tags": "110111110011111110000100100001110110001000001000001010101010001011100111111222121221212111212211212222212221112112122112121111122212212211122211111111111111111111111", "positions_angstrom": [[10.279, 2.622, 11.509], [2.326, 5.663, 10.438], [5.498, 1.942, 7.693], [4.831, 9.699, 14.559], [8.696, 3.025, 11.605], [3.672, 7.807, 9.863], [2.526, 6.796, 9.34], [9.557, 10.065, 13.972], [8.62, 5.064, 6.593], [3.021, 6.167, 7.9], [3.992, 1.386, 9.803], [7.713, 5.382, 11.944], [5.132, 8.231, 10.408], [5.926, 1.893, 13.536], [3.571, 5.234, 15.942], [0.837, 7.141, 13.71], [5.899, 6.89, 10.95], [2.45, 4.68, 5.69], [6.457, 4.384, 7.922], [3.416, 8.642, 6.154], [3.221, 0.674, 7.333], [7.953, 5.86, 9.273], [1.993, 8.897, 6.95], [6.089, 3.212, 6.871], [9.746, 6.758, 14.067], [8.752, 9.887, 7.215], [2.376, 6.126, 6.385], [6.188, 8.374, 7.705], [5.011, 3.895, 5.867], [4.943, 9.614, 11.226], [5.959, 8.696, 15.038], [4.081, 0.503, 11.27], [9.232, 0.253, 5.916], [7.535, 6.485, 10.743], [1.941, 4.871, 11.823], [0.744, 7.982, 7.477], [3.233, 3.182, 7.686], [9.786, 8.64, 7.388], [1.13, 7.575, 9.005], [7.53, 5.58, 7.709], [8.826, 3.444, 6.495], [0.48, 1.343, 7.533], [0.002, 1.269, 5.974], [3.533, 9.895, 5.124], [5.24, 7.396, 15.681], [3.462, 3.5, 6.087], [7.404, 2.807, 6.023], [4.726, 8.61, 7.088], [8.807, 0.345, 8.535], [3.287, 2.171, 5.18], [8.722, 3.893, 14.122], [3.953, 1.818, 8.235], [0.269, 1.716, 12.689], [2.821, 0.724, 5.727], [3.237, 3.988, 12.216], [9.991, 2.781, 5.567], [5.009, 1.572, 12.161], [9.069, 2.975, 8.037], [8.001, 3.972, 12.726], [6.768, 6.92, 7.287], [9.789, 1.638, 8.594], [0.836, 6.633, 6.547], [4.628, 6.283, 16.628], [7.237, 9.408, 7.041], [2.673, 0.285, 11.887], [10.397, 1.874, 10.045], [0.63, 4.016, 11.449], [3.229, 7.18, 5.473], [1.272, 0.677, 5.213], [8.398, 7.78, 11.003], [6.411, 3.399, 12.952], [6.144, 8.704, 9.242], [1.908, 10.346, 15.215], [0.434, 5.067, 16.104], [8.83, 1.879, 20.232], [10.005, 5.33, 23.827], [1.948, 5.336, 23.866], [7.516, 3.588, 22.058], [10.384, 0.1, 19.771], [0.8, 0.08, 23.447], [6.497, 10.28, 18.781], [10.042, 3.579, 21.869], [1.949, 8.829, 23.866], [5.768, 5.2, 17.073], [4.749, 5.342, 23.808], [7.527, 1.687, 18.604], [3.38, 8.834, 22.332], [10.14, 3.602, 19.695], [2.21, 1.915, 18.395], [4.064, 8.806, 20.17], [4.751, 1.841, 23.81], [0.855, 8.844, 19.9], [10.042, 7.082, 21.87], [4.791, 7.086, 21.849], [0.876, 1.909, 20.047], [8.5, 3.594, 18.31], [8.633, 5.337, 22.354], [0.69, 3.28, 17.925], [8.632, 1.838, 22.354], [0.8, 7.082, 23.448], [7.518, 7.089, 22.058], [6.041, 0.09, 23.441], [4.75, 8.839, 23.806], [4.791, 6.92, 19.722], [0.801, 3.581, 23.448], [2.262, 0.082, 22.048], [4.79, 3.585, 21.853], [0.84, 7.194, 17.734], [8.249, 1.692, 16.427], [6.104, 5.132, 19.764], [6.042, 3.588, 23.441], [8.946, 7.046, 18.203], [3.472, 3.747, 18.3], [7.19, 5.339, 23.871], [5.812, 2.691, 17.804], [2.264, 3.585, 22.051], [10.005, 8.838, 23.826], [9.867, 6.715, 16.193], [1.063, 0.308, 18.055], [1.952, 1.831, 23.866], [5.009, 2.182, 14.848], [6.042, 7.089, 23.438], [8.832, 5.371, 20.188], [3.649, 5.345, 20.299], [7.551, 5.526, 18.387], [4.529, 3.466, 16.459], [9.401, 8.901, 16.491], [3.381, 1.834, 22.334], [7.192, 1.841, 23.876], [7.514, 0.091, 22.06], [4.903, 3.531, 19.741], [7.19, 8.841, 23.872], [3.38, 5.337, 22.334], [4.787, 0.174, 19.68], [2.261, 7.084, 22.047], [8.632, 8.84, 22.352], [8.786, 8.78, 20.157], [6.48, 7.422, 18.661], [0.841, 5.314, 19.623], [4.789, 0.088, 21.853], [10.01, 1.831, 23.822], [10.04, 0.078, 21.867], [10.378, 7.122, 19.719], [7.916, 8.895, 18.23], [3.771, 0.467, 15.807], [6.834, 9.459, 16.279], [8.319, 5.442, 16.438], [1.633, 5.919, 13.015], [4.949, 3.758, 11.192], [7.107, 8.353, 13.991], [3.519, 1.828, 20.145], [6.097, 1.887, 20.114], [8.936, 0.163, 18.366], [8.25, 0.085, 15.296], [1.133, 10.437, 13.263], [3.739, 0.337, 17.966], [1.288, 7.572, 15.199], [0.675, 8.381, 12.68], [1.063, 9.156, 16.759], [7.118, 0.896, 13.793], [3.786, 6.834, 17.918], [9.355, 3.601, 16.114], [8.868, 8.328, 12.923], [2.885, 2.33, 16.402], [1.891, 5.254, 17.655]]}, "structure_after_r2SCAN": {"cell_angstrom": [10.5, 10.5, 29.0], "elements": "Si O O O O O Si O O O O O Si Si O Si O O O Si O O O Si O Si Si Si O O Si Si O Si Si Si O O O Si Si O Si O O Si O O O O O Si O Si O O O O Si O Si O Si O O O O O O O O O O O O O O O Hf Hf O O O O O Hf Hf Hf Hf O O O O O O O Hf O Hf Hf O Hf O Hf Hf O O O O O Hf O O O O O O Hf O O O Hf O O Hf Hf O Hf O O Hf O Hf Hf O Hf O O O O O O Hf Hf Lu O O O Sn O O O O Sn Lu O O O Lu O O Lu Lu O Lu", "tags": "110111110011111110000100100001110110001000001000001010101010001011100111111222121221212111212211212222212221112112122112121111122212212211122211111111111111111111111", "positions_angstrom": [[10.255, 2.69, 11.451], [2.364, 5.699, 10.442], [5.498, 1.942, 7.693], [4.88, 10.214, 14.293], [8.674, 3.072, 11.532], [3.66, 7.853, 9.853], [2.534, 6.824, 9.322], [9.48, 10.382, 13.728], [8.62, 5.064, 6.593], [3.021, 6.167, 7.9], [3.978, 1.405, 9.801], [7.769, 5.496, 11.867], [5.116, 8.286, 10.392], [5.883, 2.063, 13.472], [3.288, 5.631, 15.575], [0.69, 7.262, 13.614], [5.901, 6.94, 10.911], [2.45, 4.68, 5.69], [6.457, 4.384, 7.922], [3.416, 8.642, 6.154], [3.221, 0.674, 7.333], [7.981, 5.871, 9.252], [1.993, 8.897, 6.95], [6.089, 3.212, 6.871], [9.563, 7.075, 13.95], [8.752, 9.887, 7.215], [2.376, 6.126, 6.385], [6.188, 8.374, 7.705], [5.011, 3.895, 5.867], [4.922, 9.662, 11.231], [5.867, 9.031, 14.714], [4.1, 0.572, 11.262], [9.232, 0.253, 5.916], [7.529, 6.558, 10.664], [1.908, 4.947, 11.812], [0.744, 7.982, 7.477], [3.233, 3.182, 7.686], [9.786, 8.64, 7.388], [1.126, 7.58, 9.012], [7.53, 5.58, 7.709], [8.826, 3.444, 6.495], [0.48, 1.343, 7.533], [0.002, 1.269, 5.974], [3.533, 9.895, 5.124], [4.908, 7.898, 15.41], [3.462, 3.5, 6.087], [7.404, 2.807, 6.023], [4.726, 8.61, 7.088], [8.807, 0.345, 8.535], [3.287, 2.171, 5.18], [8.779, 4.075, 13.96], [3.953, 1.818, 8.235], [0.276, 1.867, 12.713], [2.821, 0.724, 5.727], [3.21, 4.124, 12.309], [9.991, 2.781, 5.567], [5.016, 1.689, 12.097], [9.069, 2.975, 8.037], [7.983, 4.077, 12.608], [6.768, 6.92, 7.287], [9.789, 1.638, 8.594], [0.836, 6.633, 6.547], [4.305, 6.701, 16.27], [7.237, 9.408, 7.041], [2.684, 0.401, 11.902], [10.392, 1.848, 10.061], [0.648, 4.041, 11.365], [3.229, 7.18, 5.473], [1.272, 0.677, 5.213], [8.398, 7.875, 10.848], [6.397, 3.553, 12.854], [6.124, 8.758, 9.233], [1.946, 10.356, 15.185], [0.284, 5.547, 15.98], [8.374, 2.294, 19.93], [9.51, 5.753, 23.533], [1.453, 5.759, 23.572], [7.021, 4.011, 21.764], [9.858, 0.625, 19.459], [0.305, 0.504, 23.153], [5.852, 10.722, 18.268], [9.547, 4.003, 21.576], [1.454, 9.253, 23.572], [5.469, 5.641, 16.726], [4.254, 5.765, 23.514], [7.056, 2.135, 18.311], [2.885, 9.258, 22.038], [9.663, 4.076, 19.459], [1.774, 2.324, 18.047], [3.575, 9.195, 19.876], [4.256, 2.264, 23.516], [0.399, 9.394, 19.416], [9.547, 7.505, 21.576], [4.296, 7.51, 21.555], [0.427, 2.402, 19.713], [8.04, 4.021, 18.068], [8.138, 5.761, 22.06], [0.271, 3.785, 17.632], [8.137, 2.261, 22.06], [0.305, 7.506, 23.154], [7.023, 7.513, 21.764], [5.546, 0.513, 23.148], [4.254, 9.262, 23.512], [4.342, 7.311, 19.463], [0.306, 4.005, 23.155], [1.767, 0.505, 21.754], [4.295, 4.008, 21.559], [0.479, 7.599, 17.639], [8.049, 2.115, 16.222], [5.626, 5.521, 19.421], [5.547, 4.012, 23.147], [8.502, 7.576, 17.904], [3.069, 4.118, 17.937], [6.694, 5.763, 23.577], [5.372, 3.097, 17.513], [1.769, 4.008, 21.757], [9.51, 9.261, 23.532], [9.618, 7.258, 16.044], [0.394, 0.934, 17.645], [1.456, 2.254, 23.572], [4.904, 2.486, 14.71], [5.547, 7.513, 23.144], [8.343, 5.847, 19.876], [3.124, 5.76, 19.93], [7.143, 5.964, 18.084], [4.153, 3.863, 16.1], [9.482, 9.395, 16.212], [2.886, 2.258, 22.04], [6.697, 2.264, 23.582], [7.019, 0.514, 21.766], [4.456, 3.918, 19.449], [6.694, 9.264, 23.578], [2.885, 5.76, 22.04], [4.279, 0.562, 19.427], [1.766, 7.508, 21.753], [8.137, 9.264, 22.058], [8.317, 9.199, 19.915], [6.027, 7.831, 18.46], [0.337, 5.761, 19.44], [4.294, 0.511, 21.559], [9.514, 2.255, 23.528], [9.545, 0.501, 21.573], [9.876, 7.609, 19.473], [7.35, 9.314, 18.055], [3.726, 0.737, 15.717], [6.853, 9.625, 15.97], [8.143, 5.867, 16.225], [1.423, 5.999, 12.948], [4.851, 3.885, 11.142], [6.906, 8.484, 13.65], [3.049, 2.229, 19.797], [5.637, 2.264, 19.828], [8.362, 0.544, 18.114], [8.342, 0.424, 15.247], [1.15, 10.532, 13.244], [3.02, 0.494, 17.792], [1.168, 7.69, 15.129], [0.638, 8.532, 12.612], [1.15, 9.575, 17.034], [7.134, 1.15, 13.775], [3.436, 7.247, 17.57], [9.149, 4.004, 15.98], [8.742, 8.633, 12.709], [2.623, 2.55, 16.088], [1.637, 5.763, 17.658]]}, "run_times": ["melt and quench of 2 cells with the learned potential PET-MAD, 64 runs (165 atoms): 3,863 to 7,156 s each on 4 vCPUs (AMD EPYC).", "r²SCAN relaxation, 128 runs (165 atoms): 141 to 1,082 s each on 16 vCPUs (AMD EPYC, Intel Xeon).", "HSE06 single point, 4 runs (165 atoms): 471 to 678 s each on 16 vCPUs (AMD EPYC)."]}